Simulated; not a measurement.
{"what": "Modifying a surface, as before an etch: added F, on bare Rh(111)", "coverage": "3 F atoms in the cell, which is 4.0 per nm², or 1/4 for each (1×1) cell of the unreconstructed face", "series": "The coverage changes, through 1, 3, 4, 6, 9, 12 and 18 in the cell.", "method": "Plane-wave PAW DFT in our DFT code, with a smooth cutoff centred on 570 eV, a shifted 4×4 mesh, a dipole correction, and Gaussian smearing of 0.2 eV, extrapolated to zero. Slabs and gases were relaxed in r²SCAN+rVV10. RPBE and rev-vdW-DF2 are single points on the r²SCAN+rVV10 structures and lattice, and of those only rev-vdW-DF2 has dispersion. The cell keeps the untreated lattice, so a modified layer can be strained. Energies have no zero-point, thermal or spin–orbit terms, and none is a barrier. Each slab's energy had a search for lower electronic states, spin-polarised ones included. Each gas is the lowest of a few shapes, in each functional's own lowest spin, which needn't be the measured ground state.", "starting_surface": "Rh₆₀, over 74.6 Å². The slab was cut from the bulk crystal, with 5 atomic layers. The lowest 2 are held at the bulk's places.", "search": "Basin hopping with short anneals, on the learned potentials PET-MAD-XS and PET-MAD-S (1.6), which have no spin, tried 7,544 structures, with the added atoms on the surface, in its bonds and beneath it. The lowest structures with other added elements were also tried here, first on a learned potential. The surface's own atoms could move, but none was added or lost. A structure didn't count if a molecule had come off, if two like added atoms had bonded, if one lay among the held atoms, or if it stood over 6 Å above the starting top. DFT calculated 16 of them and relaxed 2, with PET-MAD-S choosing the optimiser's steps. The lowest in this cell needn't be the real surface's form, nor one that it can reach.", "known_errors": "This kind's check against measurements passed for structures, and missed for energies and levels. In r²SCAN+rVV10, 25 bond lengths of adatoms on metals, Si and Ge were off by a mean 1.3% (0.03 Å), and the commonest site was right in all 30 layers, though for I on Ni(100) the lowest structure was a rebuilt one, and not the measured overlayer. It overbound H, O, Cl and I on metals by a mean 12% of the bond to the free atom (0.41 eV in 14 cases, against a mark of 8%), and by 28% in the four with a halogen. On those 14, rev-vdW-DF2 erred by 12% and RPBE by 5%. They take the lowest calculated coverage, which can be below the measured one. In r²SCAN+rVV10, eight changes of a work function, ionisation energy or electron affinity were off by a mean 38% (0.51 eV, against a mark of 25%), and 11 of 12 measured signs were right. The largest error was 87% (2.6 eV), for O on diamond, where the search found a rebuilt layer that the real surface needn't have. Against nine measured enthalpies of reactions among main-group gases, the bare electronic energies were off by a mean 2% (0.16 eV) in r²SCAN+rVV10, 8% in RPBE, 5% in rev-vdW-DF2 and 2% in HSE06. Against four of tungsten's fluorides, which also lack spin–orbit coupling, r²SCAN+rVV10 overbound by a mean 7% (0.9 eV). Removal energies haven't been checked against measurements, and aren't etch rates. They can jump by several eV between coverages, with how well the hole heals. Of about 1,600 whose remaining atoms another calculation also reached, a fifth were over 10% lower with the rest in its lowest known form. RPBE's removal energies can be far below the others'. In one test each on Si, TiN and HfO₂, relaxing the slabs in RPBE at its own volume raised them by 1, 5 and 19% (up to 0.65 eV), which closed under a fifth of that difference. A second search, twice as hard and from another seed, ended over 0.05 eV a cell above or below the first in 3 of 78 plain overlayers, and in 33 of 76 rebuilt layers. Those 33 differed by a median 3% of the mean reaction energy (0.04 eV), and four by over 10%. On the same structures and one k-point, VASP differed from our DFT code by a mean 0.7% in both 173 reaction energies (0.01 eV) and 100 removal energies (0.03 eV).", "doubts": ["Some of these results are doubtful; see the notes after them."], "lowest_structure_in_r²SCAN+rVV10": "The added atoms lie on the surface, and break none of its back bonds.", "reaction_energies_eV (negative is downhill)": [{"reaction": "1/2 F₂(g) → F(surface)", "mean_from_the_starting_surface": {"r²SCAN+rVV10": -2.88, "RPBE": -2.22, "rev-vdW-DF2": -2.58}, "methods_on_its_sign": "they agree", "mean_from_1_to_3_in_the_cell": {"r²SCAN+rVV10": -2.89, "RPBE": -2.23, "rev-vdW-DF2": -2.58}}, {"reaction": "F(g) → F(surface)", "mean_from_the_starting_surface": {"r²SCAN+rVV10": -3.74, "RPBE": -3.2, "rev-vdW-DF2": -3.76}, "methods_on_its_sign": "they agree"}, {"reaction": "HF(g) → F(surface) + 1/2 H₂(g)", "mean_from_the_starting_surface": {"r²SCAN+rVV10": -0.07, "RPBE": 0.48, "rev-vdW-DF2": 0.13}, "methods_on_its_sign": "they disagree"}], "taking_off_an_atom": {"about": "The energy to take one atom of the surface into the gas, alone or with ligands from within 5 Å. PET-MAD-S ranked up to 12 unlike atoms that have enough within that reach, mostly with only their own and the nearest others, and DFT relaxed what the easiest of those left behind. That had no further search, so each value is an upper bound on its reaction's energy in this cell. A lone atom was taken from a modified site. Bonds and moves are net changes, since a like atom can drop into the hole. Only these products were tried.", "from_this_surface": [{"leaves_as": "Rh(g)", "its_unpaired_electrons_in_r²SCAN+rVV10": 3, "energy_eV": {"r²SCAN+rVV10": 6.77, "RPBE": 5.57, "rev-vdW-DF2": 6.94}, "methods_on_the_sign": "they agree", "bonds_cut": {"Rh–Rh": 9, "Rh–F": 1}, "atoms_tried": 1, "largest_move_of_the_rest_Å": 0.17, "doubts": ["Some of these results are doubtful; see the notes after them."], "notes_on_the_results": {"doubts": ["It's magnetic in r²SCAN+rVV10 (7.0 μB over all atoms) but hardly or not at all in RPBE, so that may be r²SCAN's known excess of magnetism."]}}, {"leaves_as": "RhF₃(g)", "its_unpaired_electrons_in_r²SCAN+rVV10": 2, "energy_eV": {"r²SCAN+rVV10": 6.32, "RPBE": 3.95, "rev-vdW-DF2": 5.73}, "methods_on_the_sign": "they agree", "bonds_cut": {"Rh–Rh": 9, "Rh–F": 8}, "its_ligands": "It had 1 of its 3 ligands, and took 2 from other atoms.", "atoms_tried": 2, "largest_move_of_the_rest_Å": 0.12, "doubts": ["Some of these results are doubtful; see the notes after them."], "notes_on_the_results": {"doubts": ["It's magnetic in r²SCAN+rVV10 (10.7 μB over all atoms) but hardly or not at all in RPBE, so that may be r²SCAN's known excess of magnetism.", "In r²SCAN+rVV10 the program warned of: unconfirmed state.", "In RPBE the program warned of: unconfirmed state.", "In rev-vdW-DF2 the program warned of: unconfirmed state."]}}], "from_the_starting_surface": [{"leaves_as": "Rh(g)", "its_unpaired_electrons_in_r²SCAN+rVV10": 3, "energy_eV": {"r²SCAN+rVV10": 7.18, "RPBE": 6.11, "rev-vdW-DF2": 7.41}, "methods_on_the_sign": "they agree", "bonds_cut": {"Rh–Rh": 9}, "atoms_tried": 1, "largest_move_of_the_rest_Å": 0.04, "doubts": ["Some of these results are doubtful; see the notes after them."], "notes_on_the_results": {"doubts": ["It's magnetic in r²SCAN+rVV10 (10.7 μB over all atoms) but hardly or not at all in RPBE, so that may be r²SCAN's known excess of magnetism.", "In r²SCAN+rVV10 the program warned of: unconfirmed state.", "In RPBE the program warned of: unconfirmed state.", "In rev-vdW-DF2 the program warned of: unconfirmed state."]}}]}, "the_modified_layer": {"about": "All in r²SCAN+rVV10, as means over each group. For the surface's own atoms, two numbers are the values before and after the modification. Bonds are judged by distance. A back bond joins two of the starting surface's atoms, other than H and terminal groups, and counts as broken once it's 25% longer or another atom has gone into it. ICOHP (more negative for a stronger covalent bond, and not a bond energy) and the bond order ICOBI come from our DFT code's own, still provisional projection, and compare only between bonds of the same elements. Bader's charges are left out where their basins are in doubt. Löwdin's depend on the projection, and show only trends.", "added_atoms": [{"atoms": "3 F, bonded to 3 Rh, in an fcc hollow", "height_over_those_Å": 1.56, "Bader_charge_e": -0.63, "Löwdin_charge_e": -0.53, "F–Rh": {"length_Å": 2.212, "ICOHP_eV": -1.34, "ICOBI": 0.16}}], "lowest_and_highest_added_atom_over_the_starting_top_Å": [1.58, 1.58], "mean_distance_to_the_nearest_like_added_atom_Å": {"F": 5.36}, "the_surface's_atoms": [{"atoms": "9 Rh, bonded to 1 F of the added atoms", "rise_Å": 0.02, "Bader_charge_e": [-0.05, 0.16], "change_of_Löwdin_charge_e": 0.17, "size_of_the_Hirshfeld_moment_μB": [0.26, 0.02], "back_bonds_an_atom": {"before": 9.0, "kept": 9.0}, "kept_back_bonds": {"to": "Rh", "length_Å": [2.668, 2.668], "ICOHP_eV": [-1.27, -1.21], "ICOBI": [0.255, 0.24]}}], "broken_back_bonds_in_the_cell": 0, "the_cell's_net_and_summed_absolute_moments_μB": {"before": [8.81, 10.3], "after": [4.63, 6.8], "note": "5.7 of that last sum lies on the held atoms at the slab's back, and not in the modified layer."}}, "levels_eV": {"work_function_before_and_after": {"r²SCAN+rVV10": [5.24, 5.9], "RPBE": [4.99, 5.58], "rev-vdW-DF2": [5.44, 6.01]}, "its_change": {"r²SCAN+rVV10": 0.66, "RPBE": 0.59, "rev-vdW-DF2": 0.57}}, "other_structures": {"others_that_r²SCAN+rVV10_relaxed_to_within_0.01_to_0.2_eV_a_cell": 0, "some_with_other_sites_or_bonds (which needn't be the next lowest)": [{"r²SCAN+rVV10_energy_above_this_one_eV_a_cell": 0.37, "added_atoms": "3 F bonded to 3 Rh. Broken bonds of the surface's own: 24. New ones: 24."}]}, "structure": {"about": "Relaxed in r²SCAN+rVV10, in Cartesian Å, and without its 36 deepest atoms.", "cell": [[9.279, 0.0, 0.0], [-4.639, 8.036, 0.0], [0.0, 0.0, 28.0]], "added": ["F 2.32 1.34 12.28", "F 2.32 6.70 12.28", "F 6.96 4.02 12.28"], "others": ["Rh -3.10 8.02 10.72", "Rh 1.54 5.34 10.72", "Rh 6.18 2.66 10.72", "Rh -0.76 4.02 10.72", "Rh 1.54 2.69 10.72", "Rh 3.88 1.34 10.72", "Rh 6.18 0.02 10.72", "Rh 3.88 6.70 10.72", "Rh 6.18 5.37 10.72", "Rh -0.77 6.70 10.66", "Rh 3.87 4.02 10.66", "Rh -0.77 1.34 10.66", "Rh 0.77 4.02 8.66", "Rh 5.41 6.70 8.66", "Rh 5.41 1.34 8.66", "Rh 0.77 1.34 8.53", "Rh 7.73 2.68 8.53", "Rh 0.77 6.70 8.53", "Rh -1.55 8.03 8.53", "Rh 5.41 4.02 8.53", "Rh 3.09 5.36 8.53", "Rh -1.55 5.36 8.53", "Rh 3.09 2.68 8.53", "Rh 7.73 0.00 8.53"]}, "notes_on_the_results": {"doubts": ["It's magnetic in r²SCAN+rVV10 (6.8 μB over all atoms) but hardly or not at all in RPBE, so that may be r²SCAN's known excess of magnetism.", "Of the starting surface: It's magnetic in r²SCAN+rVV10 (10.3 μB over all atoms) but hardly or not at all in RPBE, so that may be r²SCAN's known excess of magnetism."]}, "run_times": ["r²SCAN+rVV10 relaxation of the starting surface in our DFT code, with other functionals' single points (60 atoms): 2,460 s on 16 vCPUs (AMD EPYC).", "r²SCAN+rVV10 relaxations of a gas in our DFT code, with other functionals' single points, 6 runs (1 to 4 atoms): 29 to 2,382 s each on 8 vCPUs (AMD EPYC).", "relaxations with the treatment undone, on the learned potential PET-MAD-S (1.6): 22 s on 32 vCPUs (AMD EPYC).", "r²SCAN+rVV10 relaxations of the surfaces that products leave behind, in our DFT code, with other functionals' single points, 2 runs (59 atoms): 1,596 to 3,463 s each on 32 vCPUs (AMD EPYC).", "basin hopping on the learned potentials PET-MAD-XS and PET-MAD-S (1.6), 2 runs (63 atoms): 591 to 699 s each on 16 vCPUs (AMD EPYC, Intel Xeon).", "r²SCAN+rVV10 relaxations of a coverage's candidates in our DFT code, with other functionals' single points (63 atoms): 9,898 s on 32 vCPUs (Intel Xeon).", "relaxations with a learned potential, and not DFT (63 atoms): 1 s on one shared H100."]}